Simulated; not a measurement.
{"formula": "CaBiO3", "space_group": "R3", "property": "electric field gradients and quadrupole couplings", "method": {"name": "r²SCAN", "program": "dft", "known_error": "In our tests on 74 crystals, 83 quadrupole couplings of various elements lay typically 10% from the measured ones, and within 25% four times in five, though small ones can be far off."}, "notes": ["The gradients are for atoms at rest. Vzz is the tensor's principal value of largest size. A coupling is the size of eQVzz/h, for the isotope's tabulated quadrupole moment Q (Stone, IAEA, INDC(NDS)-0833, 2021, and for Bi arXiv:2503.19488). A site's number counts its element's sites in the structure's order. The gradients are calculated with harder PAW data than usual, which can change the gradients at elements other than Bi by about a tenth.", "Spin–orbit coupling is left out, which can move the gradients at and beside Bi. In our tests it moved some heavy elements' by next to nothing, and Bi's in Bi₂Se₃ by over half.", "The remaining notes are on the crystal's structure and ground state.", "The gap in r²SCAN is typically 20 to 30% too narrow, by our tests."], "caution": "Some of these results are doubtful; see the notes after them.", "values": {"sites": {"Ca1": {"Vzz_1e21_V_per_m2": 2.28, "asymmetry": 0.0, "isotope": "43Ca", "quadrupole_coupling_size_MHz": 2.25, "highest_NQR_line_MHz": 0.482}, "Ca2": {"Vzz_1e21_V_per_m2": 2.12, "asymmetry": 0.0, "isotope": "43Ca", "quadrupole_coupling_size_MHz": 2.09, "highest_NQR_line_MHz": 0.449}, "Bi1": {"Vzz_1e21_V_per_m2": -27.1, "asymmetry": 0.0, "Vzz_axis": "along c", "isotope": "209Bi", "quadrupole_coupling_size_MHz": 277, "highest_NQR_line_MHz": 46.2}, "Bi2": {"Vzz_1e21_V_per_m2": 3.99, "asymmetry": 0.0, "Vzz_axis": "along c", "isotope": "209Bi", "quadrupole_coupling_size_MHz": 40.8, "highest_NQR_line_MHz": 6.79}, "O1": {"Vzz_1e21_V_per_m2": 10.4, "asymmetry": 0.33, "isotope": "17O", "quadrupole_coupling_size_MHz": 6.45, "highest_NQR_line_MHz": 1.9}, "O2": {"Vzz_1e21_V_per_m2": -6.96, "asymmetry": 0.89, "isotope": "17O", "quadrupole_coupling_size_MHz": 4.31, "highest_NQR_line_MHz": 1.16}}}, "structure": {"cell": {"a": 5.881, "c": 14.836}, "sites": [["Ca", "3a", 0, 0, 0], ["Ca", "3a", 0, 0, 0.2218], ["Bi", "3a", 0, 0, 0.5028], ["Bi", "3a", 0, 0, 0.7159], ["O", "9b", 0.0677, 0.3403, 0.7813], ["O", "9b", 0.0711, 0.6801, 0.2821]], "relaxed_in": "r²SCAN", "starting_structure": "a calculated one from the Open Quantum Materials Database"}, "ground_state": {"method": "r²SCAN", "program": "dft", "energy_above_hull_meV_per_atom": 0, "magnetic_order": "none"}, "notes_on_the_results": {"notes": ["By Löwdin's projections, Bi1's p orbital along the axis of Vzz holds 0.59 electrons, and the two across it 0.53 each on average; Bi2's p orbital along the axis of Vzz holds 0.57 electrons, and the two across it 0.57 each on average. These counts move charge from anions to cations, so they compare only between sites with like neighbours, and to about 0.03 electron. In our tests an imbalance of under 0.2 electron followed the gradient poorly.", "Where the asymmetry is near 1, Vzz's sign and axis say little."]}, "run_times": {"this_property": ["r²SCAN single point with electric field gradients (10 atoms, 320 k-points, 800 eV cutoff): 81 s on 4 vCPUs (Intel Xeon).", "r²SCAN single point (10 atoms, 320 k-points): 44 s on 4 vCPUs (Intel Xeon).", "Together these used 8.3 vCPU-minutes."]}}